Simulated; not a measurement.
{"material": "amorphous Ge₁₀Sb₅Se₆₆Te₁₉", "family": "selector and phase-change alloys", "design": {"base": "Se", "second": "Te", "second_percent": 19, "third": "Sb", "third_percent": 5, "fourth": "Ge", "fourth_percent": 10}, "nominal_atomic_percent": {"Ge": 10.0, "Sb": 5.0, "Se": 66.0, "Te": 19.0}, "method": "One cell of this glass, which learned potentials quenched from the melt and DFT then relaxed. One cell's values scatter about the glass's. The melts were cooled under a load, which was chosen to bring six trial glasses near their measured densities. So fast a quench leaves more disorder than a real glass has, and the composition may really crystallise or unmix. VASP then calculated the cells in r²SCAN+rVV10 at one k-point, without spin. A cell counts as relaxed if no force is over 0.15 eV/Å. A learned potential proposes how the ions follow a strain or a field, and directions in which it slides are pinned. That can leave one cell's modulus a fifth too high. The moduli are Voigt's averages, an upper bound. Neighbours are counted within 0.4 Å of the sum of their covalent radii but not across four-membered rings, and their means are over the atoms. The mean bond length averages each kind of bond's median. The formation energy is from the elements' crystals and molecules, whose runs had their own cutoff and k-meshes, with no correction. The electrons' responses are plain r²SCAN's. The spectrum is of independent electrons on a finer mesh, with the empty bands raised by HSE06's shift. Tauc's line is fitted where α is 100,000 to 400,000 per cm. The index is at 1550 nm, from that spectrum alone. The index leaves out the defects' absorption, below the Tauc gap or under 0.25 eV in r²SCAN. A nearly gapless cell's index can be a fifth from the others'.", "check_against_measurements": {"summary": "Against measurements on chalcogenide films and glasses, this method's mean error, and its root-mean-square error in a change, were: density 3% low and 4% (32 cases, and 1 with no value); Young's modulus 14% low and 20% (32 cases); index 7% high and 11% (18 cases); dielectric constant κ 4% high and 24% (8 cases, and 2 with no value); Tauc gap 22% low and 29% (27 cases). Over amorphous materials of all sorts, they were 1% high and 2% for 50 bond lengths, and 1% high and 13% for 53 coordination numbers. Between like materials the Tauc gap did no better than predicting no change. There were too few cases to judge dielectric constant κ. No formation energy or thermal conductivity was compared.", "properties": {"density": {"bar": "met", "least_change_taken_as_resolved": "10%"}, "Young's modulus": {"bar": "missed, with an error in a change of 20%, against a bar of 13% and 44% for predicting no change", "least_change_taken_as_resolved": "22%"}, "refractive index": {"bar": "missed, with an error in a change of 11%, against a bar of 3.5% and 22% for predicting no change", "least_change_taken_as_resolved": "13%"}, "mean bond length": {"bar": "missed, with an error in a change of 2.7% among films, against a bar of 2% and 22% for predicting no change", "least_change_taken_as_resolved": "4%"}, "mean coordination number": {"bar": "missed, with an error in a change of 13% (15% among films), against a bar of 10% and 69% for predicting no change", "least_change_taken_as_resolved": "17%"}}, "failed": {"Tauc gap, between like materials": "an error in a change of 29%, against a bar of 9% and 24% for predicting no change"}}, "atoms_in_the_cell": {"Ge": 10, "Sb": 4, "Se": 65, "Te": 19}, "density_g_per_cm3": 4.691, "youngs_modulus_gpa": 16.469, "mean_coordination": 2.306, "mean_bond_length_angstrom": 2.487, "formation_energy_ev_per_atom": -0.023, "bulk_modulus_gpa": 12.896, "shear_modulus_gpa": 6.397, "failures": [], "structure_from_the_learned_potential": {"cubic_cell_side_angstrom": 14.628, "positions_angstrom": {"Ge": [[9.259, 4.618, 4.908], [1.086, 3.009, 8.706], [7.72, 11.285, 14.169], [10.974, 1.674, 6.059], [3.082, 10.486, 4.63], [13.431, 13.613, 6.001], [7.487, 3.167, 12.419], [8.24, 10.073, 10.755], [8.314, 10.413, 7.745], [1.721, 5.006, 5.793]], "Sb": [[12.226, 11.27, 0.25], [6.964, 2.332, 5.976], [4.354, 3.158, 13.728], [5.51, 7.968, 6.279]], "Se": [[2.561, 1.523, 12.635], [6.559, 10.85, 9.263], [5.733, 13.877, 7.315], [3.453, 11.347, 10.817], [12.556, 11.57, 12.312], [11.955, 2.805, 1.124], [4.827, 13.222, 11.463], [13.738, 2.522, 14.25], [0.684, 1.935, 3.077], [9.263, 12.301, 2.633], [14.344, 9.03, 9.176], [8.935, 11.814, 12.219], [2.388, 5.919, 10.997], [1.057, 5.296, 3.504], [11.232, 5.854, 11.557], [8.947, 12.408, 6.628], [12.588, 11.533, 6.902], [5.415, 10.825, 13.733], [8.749, 2.981, 3.216], [14.459, 3.313, 10.706], [1.827, 7.152, 6.795], [1.5, 8.314, 2.087], [8.989, 1.307, 7.271], [5.622, 4.513, 11.896], [10.058, 9.792, 9.258], [7.857, 13.218, 0.965], [8.48, 0.15, 10.957], [6.229, 13.853, 5.038], [3.544, 3.596, 6.193], [0.796, 10.903, 5.248], [9.43, 6.574, 3.649], [11.597, 5.893, 9.216], [1.134, 14.623, 1.97], [13.112, 8.084, 14.087], [2.21, 5.068, 13.184], [6.493, 1.318, 13.459], [12.665, 7.52, 6.632], [10.467, 14.112, 9.909], [7.53, 8.051, 11.796], [14.626, 11.702, 1.171], [1.158, 13.293, 5.832], [4.18, 14.043, 3.87], [10.652, 0.24, 4.174], [12.094, 0.427, 11.285], [3.372, 8.379, 3.541], [11.416, 3.994, 5.65], [8.584, 2.479, 10.399], [5.162, 9.177, 0.764], [6.666, 3.872, 2.692], [8.926, 4.307, 13.934], [10.687, 11.204, 5.59], [4.468, 10.383, 6.6], [5.598, 1.52, 8.065], [1.894, 0.872, 8.066], [14.454, 3.925, 6.857], [8.913, 9.427, 0.447], [11.94, 13.939, 0.592], [12.779, 0.82, 7.366], [4.405, 5.947, 1.438], [5.263, 7.105, 8.758], [7.554, 4.842, 6.543], [8.004, 8.646, 6.173], [3.985, 11.925, 2.918], [12.823, 14.094, 3.764], [0.838, 13.932, 9.553]], "Te": [[3.919, 7.277, 13.941], [11.378, 8.318, 12.244], [11.694, 7.086, 1.474], [14.167, 6.538, 8.503], [14.417, 8.03, 4.754], [3.286, 4.39, 8.843], [7.605, 6.673, 9.663], [0.465, 11.548, 11.93], [12.2, 9.053, 3.273], [8.342, 9.933, 2.896], [1.66, 10.008, 0.176], [1.036, 8.861, 11.382], [2.306, 12.063, 8.62], [7.02, 6.46, 2.288], [9.847, 1.996, 14.584], [2.536, 3.616, 2.263], [11.983, 2.82, 10.263], [14.243, 14.619, 14.371], [3.522, 13.974, 13.516]]}}, "structure_relaxed_by_dft": {"cubic_cell_side_angstrom": 14.588, "positions_angstrom": {"Ge": [[9.368, 4.591, 4.861], [1.214, 2.935, 8.621], [7.453, 11.253, 14.239], [11.187, 1.727, 6.068], [3.001, 10.348, 4.468], [13.545, 13.534, 6.151], [7.411, 3.222, 12.416], [8.197, 10.177, 10.745], [8.321, 10.491, 7.694], [1.833, 5.047, 5.73]], "Sb": [[12.045, 10.971, 0.128], [7.267, 2.239, 6.066], [4.247, 3.153, 13.585], [5.526, 8.024, 6.131]], "Se": [[2.428, 1.502, 12.464], [6.551, 10.969, 9.204], [6.042, 13.675, 6.922], [3.394, 11.222, 10.688], [12.483, 11.428, 12.184], [11.951, 2.898, 1.168], [4.697, 13.106, 11.381], [13.788, 2.695, 14.325], [0.795, 1.531, 3.272], [9.092, 12.948, 2.244], [14.533, 8.974, 9.283], [8.896, 11.741, 12.401], [2.441, 6.21, 10.833], [1.206, 5.123, 3.411], [11.188, 5.775, 11.597], [9.058, 12.321, 6.348], [12.629, 11.703, 7.402], [5.225, 10.71, 13.578], [8.726, 3.044, 3.124], [14.527, 3.538, 10.567], [1.944, 7.151, 6.768], [1.402, 8.141, 1.995], [9.303, 1.364, 7.428], [5.585, 4.636, 11.88], [10.028, 9.923, 9.267], [7.204, 13.264, 0.898], [8.549, 0.213, 11.024], [6.197, 13.912, 4.586], [3.785, 3.749, 6.04], [0.737, 10.747, 5.17], [9.276, 6.688, 3.779], [11.564, 6.107, 9.278], [1.159, 14.412, 1.785], [12.671, 8.27, 14.231], [2.093, 5.288, 12.939], [6.272, 1.39, 13.394], [12.693, 7.564, 6.569], [10.548, 14.109, 10.036], [7.403, 8.109, 11.675], [14.393, 11.552, 1.126], [1.275, 13.176, 5.758], [4.011, 13.9, 3.724], [10.749, 0.215, 4.278], [12.269, 0.503, 11.273], [3.29, 8.203, 3.432], [11.588, 4.016, 5.454], [8.505, 2.532, 10.39], [5.026, 9.133, 0.743], [6.55, 3.915, 3.012], [8.88, 4.243, 13.969], [11.008, 11.04, 5.844], [4.477, 10.427, 6.367], [5.653, 1.24, 7.882], [2.173, 0.785, 8.543], [0.049, 3.742, 6.688], [8.61, 9.568, 0.931], [11.886, 13.999, 0.626], [12.972, 0.897, 7.398], [4.394, 5.728, 1.172], [5.235, 7.127, 8.6], [7.756, 4.777, 6.615], [8.037, 8.648, 6.194], [3.814, 11.786, 2.727], [12.845, 13.831, 3.898], [0.674, 13.735, 9.465]], "Te": [[3.921, 7.263, 13.801], [10.555, 7.965, 12.738], [11.163, 7.095, 1.756], [14.137, 6.552, 8.454], [14.433, 7.937, 4.64], [3.558, 4.133, 8.591], [7.561, 6.746, 9.526], [0.421, 11.37, 11.923], [12.146, 9.041, 3.382], [8.473, 10.694, 3.256], [1.459, 9.929, 0.102], [0.871, 8.509, 11.635], [2.285, 11.994, 8.477], [6.854, 6.368, 2.235], [10.034, 1.924, 14.443], [2.661, 3.19, 2.625], [12.08, 2.884, 10.219], [14.086, 0.1, 14.272], [3.366, 13.946, 13.398]]}}, "run_times": ["melt and quench on a learned NEP in LAMMPS, and an anneal on PET-MAD-S 1.6, 6 runs (98 to 102 atoms): 767 to 1,001 s each on 4 vCPUs (AMD EPYC).", "r²SCAN+rVV10 relaxation in VASP, 6 runs (98 to 102 atoms): 813 to 3,786 s each on 16 vCPUs (AMD EPYC, Intel Xeon).", "r²SCAN response to a field in VASP, 2 runs (98 to 102 atoms): 1,034 to 3,024 s each on 16 vCPUs (AMD EPYC, Intel Xeon).", "r²SCAN+rVV10 force constants in VASP, 2 runs (98 to 102 atoms): 548 to 923 s each on 16 vCPUs (AMD EPYC).", "r²SCAN+rVV10 elastic constants in VASP, 6 runs (98 to 102 atoms): 1,072 to 2,216 s each on 16 vCPUs (AMD EPYC).", "HSE06 levels in VASP, 4 runs (98 to 102 atoms): 208 to 247 s each on 16 vCPUs (AMD EPYC).", "r²SCAN optical spectrum in VASP, 4 runs (98 to 102 atoms): 692 to 980 s each on 16 vCPUs (AMD EPYC).", "r²SCAN response to a field in VASP, with no result, 2 runs: 80 to 128 s each on 16 vCPUs (AMD EPYC, Intel Xeon)."]}